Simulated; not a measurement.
{"formula": "WPt2Ag", "space_group": "P4/mmm", "property": "optical response and colour of a metal", "method": {"name": "r²SCAN", "program": "dft", "known_error": "In our tests on 21 metals, its reflectance near 633 nm missed the measured one by 4 percentage points in the median, but by 19 to 28 in copper, TiN and AuAl₂, and in an earlier test by 38 in VN."}, "notes": ["The spectrum is that of independent particles, without local fields or spin–orbit coupling. The free electrons' damping isn't calculated, but taken as 0.1 eV. The transitions between bands are smeared by 0.1 eV, and their lifetimes, which would smooth peaks and dips, are left out.", "A reflectance is a flat surface's at normal incidence, and the colour is that of its mirror reflection in daylight. They and ε are means over polarisations. The film is free-standing and has that mean ε, and the sunlight is AM1.5G. The sphere is far smaller than the wavelength, and a value for a range is a mean over photon energy. The dip is the lowest clear local minimum from 390 to 750 nm, and its place is only rough.", "r²SCAN puts the filled d bands of Ag too high, so any transitions from them begin too low, in a true metal by some tenths of an eV.", "The lowest plasmon is taken as the first energy at which ε₁ rises through zero with an ε₂ under 2, or under 5 if that zero is sharp."], "structure": {"cell": {"a": 2.813, "c": 7.968}, "sites": [["W", "1a", 0, 0, 0], ["Pt", "2h", 0.5, 0.5, 0.2326], ["Ag", "1b", 0, 0, 0.5]], "relaxed_in": "r²SCAN", "starting_structure": "a calculated one from the Alexandria database"}, "values": {"unscreened_plasma_energy_of_free_electrons_eV": 5.85, "least_unscreened_plasma_energy_over_polarisations_eV": 5.78, "polarisation_of_plasmon_and_onset": "none, as they are those of the mean ε", "lowest_plasmon_eV": null, "interband_onset_eV": null, "reflectance_percent": {"450 nm": 57, "550 nm": 58, "633 nm": 64, "650 nm": 65}, "permittivity_at_633_nm": {"ε1": -7.6, "ε2": 25}, "dip_in_reflectance": {"wavelength_nm": 490, "reflectance_percent": 54}, "interband_ε2": {"0.5 eV": 70, "0.75 eV": 62, "1 eV": 47, "1.25 eV": 41, "1.5 eV": 29, "2 eV": 23, "3 eV": 20, "5 eV": 10}, "plasmonic_quality_−ε1/ε2_at_633_nm": 0.31, "colour_CIELAB": {"L*": 81, "a*": 4, "b*": 2, "C*": 5}, "sunlight_absorbed_by_an_opaque_piece_percent": 34, "daylight_through_a_10_nm_film_percent": 20, "width_of_hyperbolic_range_eV": 0.0, "absorption_of_a_small_sphere_in_water_um2_per_um3": {"400 to 700 nm": 12, "700 to 1350 nm": 3.9}, "mean_interband_ε2_from_800_to_2500_nm": 49}, "ground_state": {"method": "r²SCAN", "program": "dft", "energy_above_hull_meV_per_atom": 48, "magnetic_order": "none"}, "notes_on_the_results": {"notes": ["The free electrons' plasma energy is 5.85 eV (5.9 across c and 5.8 along c). The mean ε₁ first rises through zero at 12.00 eV, but with an ε₂ of 2.3 that is too damped to count as a plasmon. With such a loss a zero counts only if its width is under a fifth of its energy, and this one's width is 9.07 eV. The mean ε has no plasmon up to 24 eV.", "Up to 8 eV, the mean ε₂ of the transitions between bands has a local peak of 72 at 0.6 eV. It is already over 1 at 0.3 eV, the lowest energy that is looked at, so no onset is given.", "At 633 nm, depending on the polarisation, it reflects 62% across c and 69% along c, a contrast of 7 points.", "The absorption of a small sphere of it in water has no strong, clear peak between 0.5 and 5 eV, but rises to 55 μm² per μm³ by 5 eV. The sphere's plasmon needs ε₁ near −3.5 and a small ε₂.", "From 3.40 eV to 4.56 eV, ε₁ is negative for one polarisation and positive for another, and that is the widest of several such stretches. But to count as hyperbolic it has to be larger in size than ε₂ in both, and no such range is 0.05 eV wide. Within that stretch it comes nearest at 3.96 eV, where ε is −7.9 + 12i across c and 4.2 + 12i along c."]}, "run_times": {"this_property": ["r²SCAN single point with independent-particle optics (4 atoms, 968 k-points, 484-point k-mesh for the optics, 71 bands, k·p interpolation between the k-points): 45 s on 4 vCPUs (AMD EPYC)."]}}